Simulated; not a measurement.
{"formula": "K3Sc3SnS8", "space_group": "R-3m", "property": "refractive index and optical absorption", "method": {"name": "r²SCAN by independent particles, moved to HSE06's gap, without excitons, local fields, phonons or spin–orbit coupling", "program": "dft", "known_error": "In our tests on 54 crystals with direct gaps over 1.2 eV, it missed the refractive index measured below the gap by 3% on average, while Abbe numbers were about a quarter too high, and absorption near the edge was often only half the measured."}, "notes": ["The onsets share the error of HSE06's gap. In our tests on 150 semiconductors to which it gave 1 to 4 eV, HSE06 missed the measured gap by 0.3 eV on average, and was up to about 1 eV too narrow in ionic ones."], "caution": "Some of these results are doubtful; see the notes after them.", "structure": {"cell": {"a": 7.56, "c": 22.256}, "sites": [["K", "9d", 0.5, 0, 0.5], ["Sc", "9e", 0.5, 0, 0], ["Sn", "3a", 0, 0, 0], ["S", "6c", 0, 0, 0.27], ["S", "18h", 0.1654, 0.8346, 0.0637]], "relaxed_in": "r²SCAN", "starting_structure": "a calculated one from the Alexandria database"}, "values": {"refractive_index_at_long_wavelengths": 2.31, "electronic_permittivity": 5.33, "refractive_index_at_589_nm": 2.44, "refractive_index_at_589_nm_by_polarisation": {"across c": 2.52, "along c": 2.28}, "birefringence_at_long_wavelengths": 0.22, "birefringence_at_589_nm": 0.243, "abbe_number": null, "onset_of_direct_absorption_at_1_per_μm_eV": 1.6, "onset_above_band_gap_eV": 0.09, "onset_of_direct_absorption_at_10_per_μm_eV": 3.19, "direct_absorption_at_589_nm_per_μm": 1.3, "efficiency_of_an_ideal_solar_cell_0.5_μm_thick_by_direct_absorption_percent": 23.7}, "ground_state": {"method": "r²SCAN", "program": "dft", "energy_above_hull_meV_per_atom": 3, "magnetic_order": "none"}, "notes_on_the_results": {"notes": ["Every transition is moved up by 0.57 eV, which makes the least direct gap 1.51 eV, as in HSE06. That is also its band gap.", "The transition across r²SCAN's least direct gap, at Γ, is weak: its Kane energy 2|p|²/m is 0.43 eV, as a mean over polarisations (0.64 across c and 0.00 along c). That is summed over the 2 transitions within about 0.03 eV of the lowest. The first transition at that point whose mean Kane energy is 1 eV or more lies 1.54 eV higher.", "Some polarisation reaches 1 per μm at 1.56 eV, and at 3.10 eV all of them do, a spread of 1.54 eV. By axis, it is first reached at 1.56 eV across c and 3.10 eV along c. In between, the strongest absorption falls back to 1.4 per μm, at 2.23 eV.", "Up to 9 eV, the mean ε₂, smoothed by 0.1 eV, has peaks of 0.41 at 1.8 eV, 4.6 at 3.6 eV, 8.5 at 5.7 eV and 8.1 at 6.6 eV.", "Light of 589 nm lies above the direct gap, so the index there is the real part of a complex one, which we haven't tested and which can change fast with the wavelength. The mean index rises by 0.1415 from 656 to 486 nm, for an Abbe number of 10.2, which doesn't count, since the crystal absorbs at or near those wavelengths.", "Sunlight (AM1.5G) offers 28.5 mA/cm² above the band gap of 1.51 eV, of which a film 500 nm thick on a mirror, with no reflection at its front, absorbs 21.3. With only the radiative loss of a perfect absorber with that gap, a film's efficiency would be 23.7%.", "The remaining notes are on the crystal's structure and ground state.", "At its size, the gap in r²SCAN is typically 20 to 40% too narrow, by our tests, and can be under half the real one."]}, "run_times": {"this_property": ["HSE06 single point with band energies (15 atoms, 50 k-points, bands at 2 k-points): 18 s on 16 vCPUs (AMD EPYC).", "r²SCAN single point with independent-particle optics (15 atoms, 108 k-points, 144 bands, k·p interpolation between the k-points): 60 s on 4 vCPUs (Intel Xeon).", "r²SCAN single point with independent-particle optics (15 atoms, 108 k-points, 1 k-point for the optics, 38 empty bands): 22 s on 4 vCPUs (Intel Xeon).", "Together these used 10 vCPU-minutes."]}}